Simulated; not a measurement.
{"formula": "Li4TaNb3O12", "space_group": "R3", "property": "electronic permittivity and Born charges", "method": {"name": "HSE06 perturbation theory, with the ions held, on the structure from r²SCAN", "program": "dft", "known_error": "In our tests of HSE06 on 19 crystals without moments, the electronic permittivity was typically 2% from the measured one, and at worst 35% too low."}, "notes": ["Those differ slightly, which adds to the error of any difference between the runs, and can by itself fail a check.", "The indices and the reflectance, at normal incidence, hold well below the gap and above the vibrations, and the polarisability is by Clausius and Mossotti's relation. A single permittivity is a mean over directions, and the single index and the reflectance follow from the mean electronic permittivity. The principal indices are listed lowest first, and the birefringence is their spread.", "Tensors have x along a and y in the plane of a and b, and a Born tensor is that of the atom at its site's listed position, with a row for each direction of the field. An element's sites are numbered in the structure's order.", "The structure's stability wasn't tested in HSE06.", "The values leave out spin–orbit coupling.", "The remaining notes are on the crystal's structure and ground state.", "In a wide-gap oxide of Ti, V, Nb, Ta, Mo or W, the gap in r²SCAN is typically 0 to 15% below the measured edge of absorption, by our tests."], "caution": "Some of these results are doubtful; see the notes after them.", "structure": {"cell": {"a": 5.137, "c": 27.725}, "sites": [["Li", "3a", 0, 0, 0], ["Li", "3a", 0, 0, 0.248], ["Li", "3a", 0, 0, 0.4984], ["Li", "3a", 0, 0, 0.7486], ["Ta", "3a", 0, 0, 0.3573], ["Nb", "3a", 0, 0, 0.1076], ["Nb", "3a", 0, 0, 0.6077], ["Nb", "3a", 0, 0, 0.8577], ["O", "9b", 0.0099, 0.3783, 0.4732], ["O", "9b", 0.0105, 0.6318, 0.723], ["O", "9b", 0.0101, 0.6316, 0.2232], ["O", "9b", 0.0108, 0.3799, 0.9732]], "relaxed_in": "r²SCAN", "starting_structure": "an ordered model of a disordered alloy, made by putting other elements into a structure from the Materials Project or the Crystallography Open Database and relaxing it with the learned potential PET-OMat"}, "values": {"electronic_permittivity": 4.54, "refractive_index": 2.13, "principal_refractive_indices": [2.101, 2.145, 2.145], "birefringence": 0.043, "reflectance_below_the_gap": 0.13, "electronic_polarisability_Å3_per_formula_unit": 27.3, "electronic_permittivity_tensor": [[4.6, 0, 0], [0, 4.6, 0], [0, 0, 4.42]], "born_charges_e": [{"site": "Li1", "mean": 1.15, "tensor": [[1.18, -0.23, 0], [0.23, 1.18, 0], [0, 0, 1.09]]}, {"site": "Li2", "mean": 1.14, "tensor": [[1.21, 0.23, 0], [-0.23, 1.21, 0], [0, 0, 1.01]]}, {"site": "Li3", "mean": 1.14, "tensor": [[1.2, -0.23, 0], [0.23, 1.2, 0], [0, 0, 1.01]]}, {"site": "Li4", "mean": 1.14, "tensor": [[1.19, 0.2, 0], [-0.2, 1.19, 0], [0, 0, 1.03]]}, {"site": "Ta", "mean": 6.96, "tensor": [[7.07, 1.42, 0], [-1.42, 7.07, 0], [0, 0, 6.74]]}, {"site": "Nb1", "mean": 6.93, "tensor": [[7.1, -1.36, 0], [1.36, 7.1, 0], [0, 0, 6.61]]}, {"site": "Nb2", "mean": 6.95, "tensor": [[7.15, -1.41, 0], [1.41, 7.15, 0], [0, 0, 6.57]]}, {"site": "Nb3", "mean": 7.0, "tensor": [[7.23, 1.46, 0], [-1.46, 7.23, 0], [0, 0, 6.54]]}, {"site": "O1", "mean": -2.71, "tensor": [[-3.66, -0.86, -1.64], [-0.92, -1.94, -0.77], [-1.52, -0.69, -2.52]]}, {"site": "O2", "mean": -2.69, "tensor": [[-3.07, -1.12, -1.39], [-1.03, -2.39, -0.94], [-1.36, -0.96, -2.61]]}, {"site": "O3", "mean": -2.71, "tensor": [[-3.15, -1.22, -1.48], [-1.14, -2.46, -1.03], [-1.36, -0.97, -2.52]]}, {"site": "O4", "mean": -2.7, "tensor": [[-3.62, -0.83, -1.59], [-0.88, -1.93, -0.73], [-1.52, -0.67, -2.56]]}]}, "ground_state": {"method": "r²SCAN", "program": "dft", "energy_above_hull_meV_per_atom": 1, "magnetic_order": "none"}, "notes_on_the_results": {"notes": ["The field's k-mesh was a little too coarse. So HSE06's response is corrected by two thirds of the change that r²SCAN shows from that mesh to a converged one, since HSE06's electronic permittivity changed by about that share in our tests. Uncorrected, the mean electronic permittivity is 4.48."]}, "run_times": {"this_property": ["HSE06 single point (20 atoms, 16 k-points): 13 s on 16 vCPUs (AMD EPYC).", "HSE06 DFPT permittivity and Born charges with their ground state (20 atoms, 16 k-points): 4.0 min on 16 vCPUs (AMD EPYC).", "r²SCAN DFPT permittivity and Born charges with their ground state (20 atoms, 16 k-points): 28 s on 16 vCPUs (AMD EPYC).", "r²SCAN DFPT permittivity and Born charges with their ground state (20 atoms, 49 k-points, 49-point k-mesh for the density and further k-points of its own for the field's response): 18 s on 16 vCPUs (AMD EPYC).", "Together these used 79 vCPU-minutes."]}}